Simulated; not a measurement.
{"formula": "V12PtGa3", "space_group": "Pmmm", "property": "magnetic ground state among collinear orders", "method": {"name": "r²SCAN", "program": "dft", "known_error": "On metals of V to Ni other than oxides and halides in our tests, it told rightly whether a magnet has a net moment or is an antiferromagnet in 82 of 96, made strong magnets' net moments 14% too large on average, and gave moments to 13 of 22 that have no magnetic order. Its competing phases and elements may have used any of our builds. Put on one zero, their energies agreed within 0.13 meV per atom in nine of ten, but about one magnetic run in fifty ended in another state."}, "notes": ["The moments are spins alone, and a site's is that within a sphere whose radius is about 0.4 of its atom's shortest bond.", "A label such as V2 counts that element's sites, in the structure's order.", "The values with spin–orbit coupling rest on a further run, with no atom moved and the spins started along c. All the others leave it out.", "Plain r²SCAN's moments in the antiferromagnetic metals that we tested were about right where the measured ones are large, but 1 to 2 μB too high where those are about 2 μB or less. Plain r²SCAN also gives moments, small or large, to many metals that have no magnetic order."], "caution": "Some of these results are doubtful; see the notes after them.", "structure": {"cell": {"a": 4.775, "b": 4.776, "c": 9.585}, "sites": [["V", "2i", 0.2512, 0, 0], ["V", "2j", 0.2494, 0, 0.5], ["V", "2r", 0, 0.5, 0.1203], ["V", "2r", 0, 0.5, 0.371], ["V", "4v", 0.5, 0.2501, 0.2503], ["Pt", "1f", 0.5, 0.5, 0], ["Ga", "1h", 0.5, 0.5, 0.5], ["Ga", "2q", 0, 0, 0.2496]], "relaxed_in": "r²SCAN", "starting_structure": "a calculated one from the Alexandria database"}, "values": {"magnetic_order": "antiferromagnetic", "kind_of_order_is_decided_in_this_method": true, "net_moment_μB_per_formula_unit": 0.0, "site_moments_μB": {"V2": [0.87, -0.87], "V3": [0.79, -0.79], "V4": [1.04, -1.04], "V5": [0.58, -0.58]}, "with_spin_orbit": {"sizes_of_spin_moments_μB": {"V": {"from": 0.01, "to": 1.03}}}, "without_it_on_the_same_k_points": {"sizes_of_spin_moments_μB": {"V": {"from": 0.01, "to": 1.04}}}, "list_of_orders": [{"order": "the ground state's order (spins opposed in all of the V3–V3 pairs at 2.28 Å, none of the V5–V5 pairs at 2.35 Å, all of the V2–V2 pairs at 2.37 Å and all of the V4–V4 pairs at 2.51 Å)", "energy_meV_per_magnetic_atom": -12.5}, {"order": "spins opposed in all of the V3–V3 pairs at 2.28 Å, all of the V5–V5 pairs at 2.35 Å, all of the V2–V2 pairs at 2.37 Å, all of the V1–V1 pairs at 2.37 Å and all of the V4–V4 pairs at 2.51 Å (0.2 to 0.8 μB on V)", "energy_meV_per_magnetic_atom": -6.5}, {"order": "spins opposed in all of the V3–V3 pairs at 2.28 Å, none of the V5–V5 pairs at 2.35 Å, all of the V2–V2 pairs at 2.37 Å, all of the V1–V1 pairs at 2.37 Å and all of the V4–V4 pairs at 2.51 Å (0.2 to 0.8 μB on V)", "energy_meV_per_magnetic_atom": -6.2}, {"order": "no moments", "energy_meV_per_magnetic_atom": 0}]}, "ground_state": {"method": "r²SCAN", "program": "dft", "energy_above_hull_meV_per_atom": 16}, "notes_on_the_results": {"notes": ["By their coarse meshes of k-points, the list's energies can be several meV off.", "Spins are opposed in all of the V3–V3 pairs at 2.31 Å and in all of the V2–V2 pairs at 2.39 Å.", "This is the lowest state found from 49 collinear starts. The list's distances and energies, per magnetic atom, are from rougher runs with fewer k-points, on the structure relaxed from parallel spins. With the two compared states relaxed and with the full k-points, this state lies 15.7 meV per magnetic atom below the state without moments. The list leaves out further states, from −5.8 up. The atoms that count as magnetic here are 5/6 of the V."]}}